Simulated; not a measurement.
{"formula": "CsHfS3", "space_group": "C2/c", "property": "band gap", "method": {"name": "HSE06, without phonons or spin–orbit coupling, but for the values that name the coupling", "program": "dft", "known_error": "In our tests on 150 semiconductors to which it gave 1 to 4 eV, HSE06 missed the measured gap by 0.3 eV on average, and was up to about 1 eV too narrow in ionic ones."}, "notes": ["HSE06's band edges were sought on its k-mesh, at points where the ground state's bands lie at or near their edges, and where its own levels pointed to a narrower gap. So a place that symmetry doesn't fix is usually taken from those bands, and is only rough.", "The change that spin–orbit coupling makes to the gap is from HSE06 made self-consistent with it.", "Coordinates of k are in the reciprocal axes of the conventional cell."], "values": {"band_gap_eV": 2.61, "gap_type": "indirect", "valence_top_at": "near k = (0.36, 0, 0)", "conduction_bottom_at": "near k = (0.5, 0, −0.4)", "least_direct_gap_eV": 2.73, "least_direct_gap_at": "near k = (0.33, 0, −0.38)", "band_gap_with_spin_orbit_eV": 2.61, "least_direct_gap_with_spin_orbit_eV": 2.74}, "structure": {"cell": {"a": 12.811, "b": 14.227, "c": 6.454, "beta": 92.48}, "sites": [["Cs", "8f", 0.1626, 0.0912, 0.3597], ["Hf", "4e", 0, 0.4263, 0.25], ["Hf", "4e", 0, 0.687, 0.25], ["S", "8f", 0.0693, 0.1485, 0.8442], ["S", "8f", 0.1138, 0.4329, 0.9339], ["S", "8f", 0.1134, 0.3185, 0.4413]], "relaxed_in": "r²SCAN+rVV10", "starting_structure": "a calculated one from the Alexandria database"}, "ground_state": {"method": "r²SCAN+rVV10", "program": "dft", "energy_above_hull_meV_per_atom": 19, "band_gap_eV": 1.95, "band_gap_with_spin_orbit_eV": 1.95, "magnetic_order": "none"}, "run_times": {"this_property": ["HSE06 single point with band energies (20 atoms, 16 k-points, bands at 4 k-points): 42 s on 32 vCPUs (Intel Xeon).", "HSE06 single point with band energies (20 atoms, 8 k-points, bands at 3 k-points): 36 s on 16 vCPUs (Intel Xeon).", "HSE06+SOC single point with band energies (20 atoms, 8 k-points, bands at 3 k-points): 3.4 min on 32 vCPUs (Intel Xeon).", "Together these used 2.4 vCPU-hours."]}}